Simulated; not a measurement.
{"formula": "Ca3Au4Sn", "space_group": "R-3m", "property": "Bader charges", "method": {"name": "r²SCAN, with Bader's analysis of the density", "program": "our DFT code", "known_error": "In our tests on over 100 crystals, our DFT code's and VASP's mean charges of an element differed by 0.01 e in the median, and by about 0.3 e at most, in perchlorates, where our DFT code's match a calculation with all the electrons."}, "notes": ["A Bader charge is not an oxidation state: in a salt it's usually smaller, and in an alloy it also counts how the atoms share the space.", "Our own script averages the atoms' charges, and gives any maximum of the density on a bond between two like atoms of a non-metal or metalloid to those atoms.", "Electrons between the atoms, as in an electride, count as an atom's unless the density has a maximum there.", "The values leave out spin–orbit coupling."], "structure": {"cell": {"a": 5.027, "c": 24.759}, "sites": [["Ca", "3a", 0, 0, 0], ["Ca", "6c", 0, 0, 0.2446], ["Au", "6c", 0, 0, 0.1214], ["Au", "6c", 0, 0, 0.3736], ["Sn", "3b", 0, 0, 0.5]], "relaxed_in": "r²SCAN", "starting_structure": "a calculated one from the Alexandria database"}, "values": {"mean_charges_e": {"Ca": 1.41, "Au": -1.1, "Sn": 0.17}, "mean_basin_volumes_Å3": {"Ca": 13.1, "Au": 29.3, "Sn": 24.2}}, "ground_state": {"method": "r²SCAN", "program": "our DFT code", "energy_above_hull_meV_per_atom": 85, "magnetic_order": "none"}, "run_times": {"this_property": ["Our DFT code, r²SCAN single point with Bader charges (8 atoms, 500 k-points): 19 s on 4 vCPUs (AMD EPYC)."]}}